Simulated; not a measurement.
{"formula": "GdYbS3", "space_group": "Cmcm", "property": "band gap", "method": {"name": "HSE06, without phonons or spin–orbit coupling", "program": "dft", "known_error": "We have no test on such magnets, and in our tests on 44 magnetic insulators of 3d metals HSE06 missed the measured gap by 0.7 eV on average."}, "notes": ["Whether the gap is direct is judged in the zone of the magnetic cell, which is twice as large as the crystal's primitive cell and folds its bands.", "Spin–orbit coupling, which is left out, splits a partly filled f shell, and may change this gap markedly.", "The remaining notes are on the crystal's structure and ground state.", "r²SCAN binds trivalent Yb too weakly, by about 0.6 eV for each Yb atom beyond its usual error, and divalent YbCl₂ by 0.4, in our tests against measurement. It also puts Yb's filled 4f levels too high, which narrows the gap of a compound of divalent Yb or closes it.", "r²SCAN can choose the wrong magnetic order, or give one to a crystal that really has none."], "caution": "The crystal's structure or ground state is in some doubt; see the notes after the results.", "values": {"band_gap_eV": 1.63, "gap_type": "indirect", "least_direct_gap_eV": 1.7, "band_gap_with_spin_orbit_eV": null}, "structure": {"cell": {"a": 3.824, "b": 12.53, "c": 9.428}, "sites": [["Gd", "4c", 0, 0.2514, 0.25], ["Yb", "4a", 0, 0, 0], ["S", "4c", 0, 0.9072, 0.25], ["S", "8f", 0, 0.3554, 0.5695]], "relaxed_in": "r²SCAN", "starting_structure": "a guess, made by putting other elements into another crystal's structure, and relaxing or resizing it with learned potentials"}, "ground_state": {"method": "r²SCAN", "program": "dft", "energy_above_hull_meV_per_atom": 54, "band_gap_eV": 0.08, "band_gap_with_spin_orbit_eV": 0.06, "magnetic_order": "antiferromagnetic", "kind_of_order_is_decided_in_this_method": false}, "notes_on_the_results": {"notes": ["HSE06 with spin–orbit coupling isn't set up here for magnets. The change that the coupling makes in r²SCAN would leave a gap of 1.61 eV, but what it does to this partly filled shell there needn't hold in HSE06.", "The remaining notes are on the crystal's structure and ground state.", "Learned potentials relaxed some other structures of this formula and put them higher, and DFT didn't calculate them, so one may still be lower.", "The magnetic order is undecided, since the lowest states are too close to rank with confidence."]}, "run_times": {"this_property": ["HSE06 single point with band energies (20 atoms, 20 k-points, bands at 8 k-points, spin-polarised): 61 min on 16 vCPUs (Intel Xeon)."]}}